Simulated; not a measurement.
{"formula": "K2Fe3(P2O7)2·2H2O", "space_group": "P2_1/c", "property": "effective masses", "method": {"name": "r²SCAN+U without spin–orbit coupling or phonons, as the bare bands' conductivity masses, averaged over each edge's carriers at 300 K", "program": "The DFT code and BoltzTraP2 26.3.1"}, "notes": ["A carrier's mass is the harmonic mean over directions.", "The distance to the next band is the least at one k-point, among the states within 0.1 eV of the edge.", "The moments are held in their order, which a real crystal may have lost at 300 K. Another order, even of nearly the same energy, can halve or double a heavy mass.", "Values are capped at 50 mₑ. A heavier mass is only rough, and the interpolation's noise can make it far too light.", "These masses can depend strongly on the U, and with the same U two codes differed by a quarter in one of our tests. Real carriers in such a crystal may hop as small polarons, which are left out.", "Coordinates of k are in the reciprocal axes of the conventional cell.", "The remaining notes are on the crystal's structure and ground state.", "In our tests on oxides, the gap in r²SCAN with a U missed measured ones by 0.5 eV on average, and was about as often too wide as too narrow.", "r²SCAN+U can choose the wrong magnetic order, or give one to a crystal that really has none."], "caution": "Some of these results are doubtful; see the notes after them.", "values": {"electron_mass_mₑ": "over 50", "electron_masses_by_direction_mₑ": {"along b": 38, "at 13° from [101]": "over 50", "at 14° from [10−1]": "over 50"}, "electron_density_of_states_mass_mₑ": 12, "effective_density_of_conduction_states_at_300_K_per_cm3": 1.1e+21, "conduction_bottom_at": "Γ", "distance_to_the_next_conduction_band_of_its_spin_eV": 0.1, "hole_mass_mₑ": "over 50", "hole_masses_by_direction_mₑ": {"along b": "over 50", "at 17° from a": "over 50", "at 17° from the normal to the ab plane": "over 50"}, "hole_density_of_states_mass_mₑ": 22, "effective_density_of_valence_states_at_300_K_per_cm3": 2.6e+21, "valence_top_at": "zone-boundary point k = (0.5, 0, 0)", "distance_to_the_next_valence_band_of_its_spin_eV": 0.1}, "structure": {"cell": {"a": 9.095, "b": 8.207, "c": 9.347, "beta": 97.94}, "sites": [["K", "4e", 0.4229, 0.2285, 0.0192], ["Fe", "2a", 0, 0, 0], ["Fe", "4e", 0.1388, 0.6427, 0.9981], ["H", "4e", 0.2193, 0.0362, 0.7298], ["H", "4e", 0.3806, 0.5045, 0.2078], ["P", "4e", 0.0988, 0.1988, 0.2896], ["P", "4e", 0.3041, 0.5638, 0.7319], ["O", "4e", 0.0078, 0.2039, 0.1404], ["O", "4e", 0.0353, 0.079, 0.389], ["O", "4e", 0.1344, 0.1366, 0.8601], ["O", "4e", 0.1848, 0.6254, 0.6128], ["O", "4e", 0.2596, 0.1261, 0.2636], ["O", "4e", 0.2798, 0.4952, 0.1547], ["O", "4e", 0.3053, 0.6526, 0.8747], ["O", "4e", 0.4553, 0.5493, 0.6849]], "relaxed_in": "r²SCAN+U (U = 2.5 eV on Fe)", "starting_structure": "a measured one from the Crystallography Open Database"}, "ground_state": {"method": "r²SCAN+U", "program": "dft", "energy_above_hull_meV_per_atom": 0, "magnetic_order": "antiferromagnetic"}, "notes_on_the_results": {"notes": ["Electrons, whose edge lies at Γ: 38.1 mₑ along b, 210 at 13° from [101] and 330 at 14° from [10−1], with a harmonic mean of 88. Their density-of-states mass, with all bands and valleys, is 12.3 mₑ. At the edge's own wavevector, the next band of its spin lies 0.14 eV higher. Among the states within 0.1 eV of the edge, that vertical distance falls to about 0.10 eV.", "The valence band comes within 0.02 eV of its top at Γ too.", "Holes, whose edge lies at the zone-boundary point k = (0.5, 0, 0): 690 mₑ along b, 15000 at 17° from a and 21000 at 17° from the normal to the ab plane, with a harmonic mean of 1900. Their band comes within 0.02 eV of that edge at Γ, where the gap counts as direct. Their density-of-states mass, with all bands and valleys, is 22.0 mₑ. At the edge's own wavevector, the next band of its spin lies 0.13 eV lower. Among the states within 0.1 eV of the edge, that vertical distance falls to about 0.10 eV."], "on_the_method": {"known_error": "We have no test on magnets or on bands as narrow as its electrons' and holes', whose masses depend strongly on the functional and the U, and whose real carriers often hop as small polarons."}}, "run_times": {"this_property": ["r²SCAN+U single point with band energies, 5 runs (58 atoms, 54 k-points, spin-polarised): from 65 s (bands at 7 k-points) to 5.8 min (bands at 320 k-points) on 16 vCPUs (AMD EPYC), summing to 16 min.", "BoltzTraP2, band interpolation and Boltzmann transport (58 atoms, 20 bands, 116 irreducible k-points): 6 s on 4 vCPUs (AMD EPYC).", "Together these used 4.4 vCPU-hours."]}}